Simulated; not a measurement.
{"series": "AlN with 8 In on cation sites, in a cell of 48 formula units, stress-free", "what_changes": "the dopants' arrangement", "about": "These values are gathered from the members' own records, and the series may have further members that aren't given here. A pair of members is compared in the methods that have both. The methods disagree on it if two put it in opposite orders, each by more than any stated margin, and it's otherwise too close to tell if one is within that margin. Signs are counted likewise. A percentage is null where the mean size is within the margin. Agreement between methods doesn't show that they're right.", "quantities": [{"quantity": "the rock salt phase's energy over the wurtzite phase's, in meV per formula unit", "methods_and_checks": ["DFT, from structures that the learned potential PET-MAD proposed. Each semilocal functional has its own relaxations, and any other method is a single point on those of r²SCAN+rVV10. Rock salt's cations are always quasi-random. The nearest checks against measurements follow, for r²SCAN+rVV10. The dopant's share past which rock salt is lower than wurtzite, against where it first appears in films: 33% off on 4 values (mark 25%). This missed our marks. It's 49% against 35 to 40% in AlScN, 37% against 58% in ZnMgO, and 19% against 30% in AlCrN."], "members": [{"member": "in quasi-random arrangement 1", "r²SCAN+rVV10": 469.4, "r²SCAN": 513.6, "PBEsol": 388.9, "LDA": 385.2, "HSE06": 478.1}, {"member": "in quasi-random arrangement 2", "r²SCAN+rVV10": 480.9, "r²SCAN": 524.8, "PBEsol": 399.5, "LDA": 396.3, "HSE06": 489.3}, {"member": "in quasi-random arrangement 3", "r²SCAN+rVV10": 457.6, "r²SCAN": 501.8, "PBEsol": 378.4, "LDA": 374.4, "HSE06": 466.6}, {"member": "in quasi-random arrangement 4", "r²SCAN+rVV10": 463.2, "r²SCAN": 507.4, "PBEsol": 383.4, "LDA": 379.5, "HSE06": 472.0}, {"member": "filling adjacent basal planes in turn", "r²SCAN+rVV10": 422.7, "r²SCAN": 467.0, "PBEsol": 346.7, "LDA": 342.2, "HSE06": 431.1}, {"member": "confined to every second basal plane", "r²SCAN+rVV10": 451.5, "r²SCAN": 495.8, "PBEsol": 372.6, "LDA": 368.5, "HSE06": 460.1}, {"member": "filling whole columns along c", "r²SCAN+rVV10": 488.6, "r²SCAN": 532.7, "PBEsol": 405.1, "LDA": 401.5, "HSE06": 496.4}], "agreement": {"margin": 2.0, "all methods": {"on_each_member's_sign": {"agree": 7, "disagree": 0}, "on_each_pair's_order": {"agree": 21, "disagree": 0}}, "r²SCAN against r²SCAN+rVV10": {"on_each_member's_sign": {"agree": 7, "disagree": 0}, "on_each_pair's_order": {"agree": 21, "disagree": 0}, "mean_difference": 44.2, "mean_absolute_difference_as_percent_of_the_mean_size": 9.6, "mean_absolute_difference_in_changes_between_members_as_percent_of_their_mean_size": 0.6}, "PBEsol against r²SCAN+rVV10": {"on_each_member's_sign": {"agree": 7, "disagree": 0}, "on_each_pair's_order": {"agree": 21, "disagree": 0}, "mean_difference": -79.9, "mean_absolute_difference_as_percent_of_the_mean_size": 17.3, "mean_absolute_difference_in_changes_between_members_as_percent_of_their_mean_size": 10.7}, "LDA against r²SCAN+rVV10": {"on_each_member's_sign": {"agree": 7, "disagree": 0}, "on_each_pair's_order": {"agree": 21, "disagree": 0}, "mean_difference": -83.8, "mean_absolute_difference_as_percent_of_the_mean_size": 18.1, "mean_absolute_difference_in_changes_between_members_as_percent_of_their_mean_size": 8.9}, "HSE06 against r²SCAN+rVV10": {"on_each_member's_sign": {"agree": 7, "disagree": 0}, "on_each_pair's_order": {"agree": 21, "disagree": 0}, "mean_difference": 8.53, "mean_absolute_difference_as_percent_of_the_mean_size": 1.8, "mean_absolute_difference_in_changes_between_members_as_percent_of_their_mean_size": 1.8}}}, {"quantity": "the wurtzite phase's gap, in eV", "methods_and_checks": ["DFT, from structures that the learned potential PET-MAD proposed. Each semilocal functional has its own relaxations, and any other method is a single point on those of r²SCAN+rVV10. The gap counts a defect's level. The nearest checks against measurements follow. The HSE06 gap, against AlScN, AlBN, AlYN and ZnMgO films: 12% off on 13 values (mark 10%); the changes are 39% off; 7 of 8 go the right way. This missed our marks."], "members": [{"member": "in quasi-random arrangement 1", "r²SCAN+rVV10": 3.42, "r²SCAN": 3.42, "PBEsol": 2.84, "LDA": 3.05, "HSE06": 4.2}, {"member": "in quasi-random arrangement 2", "r²SCAN+rVV10": 3.42, "r²SCAN": 3.43, "PBEsol": 2.84, "LDA": 3.05, "HSE06": 4.2}, {"member": "in quasi-random arrangement 3", "r²SCAN+rVV10": 3.41, "r²SCAN": 3.42, "PBEsol": 2.84, "LDA": 3.05, "HSE06": 4.2}, {"member": "in quasi-random arrangement 4", "r²SCAN+rVV10": 3.36, "r²SCAN": 3.36, "PBEsol": 2.79, "LDA": 2.99, "HSE06": 4.14}, {"member": "filling adjacent basal planes in turn", "r²SCAN+rVV10": 2.72, "r²SCAN": 2.74, "PBEsol": 2.21, "LDA": 2.38, "HSE06": 3.52}, {"member": "confined to every second basal plane", "r²SCAN+rVV10": 3.22, "r²SCAN": 3.23, "PBEsol": 2.67, "LDA": 2.86, "HSE06": 4.01}, {"member": "filling whole columns along c", "r²SCAN+rVV10": 3.49, "r²SCAN": 3.49, "PBEsol": 2.91, "LDA": 3.12, "HSE06": 4.28}], "agreement": {"margin": 0.03, "all methods": {"on_each_member's_sign": {"agree": 7, "disagree": 0}, "on_each_pair's_order": {"agree": 18, "disagree": 0, "too_close_to_tell": 3}}, "r²SCAN against r²SCAN+rVV10": {"on_each_member's_sign": {"agree": 7, "disagree": 0}, "on_each_pair's_order": {"agree": 18, "disagree": 0, "too_close_to_tell": 3}, "mean_difference": 0.00714, "mean_absolute_difference_as_percent_of_the_mean_size": 0.2, "mean_absolute_difference_in_changes_between_members_as_percent_of_their_mean_size": 3.2}, "PBEsol against r²SCAN+rVV10": {"on_each_member's_sign": {"agree": 7, "disagree": 0}, "on_each_pair's_order": {"agree": 18, "disagree": 0, "too_close_to_tell": 3}, "mean_difference": -0.563, "mean_absolute_difference_as_percent_of_the_mean_size": 17.1, "mean_absolute_difference_in_changes_between_members_as_percent_of_their_mean_size": 10.1}, "LDA against r²SCAN+rVV10": {"on_each_member's_sign": {"agree": 7, "disagree": 0}, "on_each_pair's_order": {"agree": 18, "disagree": 0, "too_close_to_tell": 3}, "mean_difference": -0.363, "mean_absolute_difference_as_percent_of_the_mean_size": 11.0, "mean_absolute_difference_in_changes_between_members_as_percent_of_their_mean_size": 4.3}, "HSE06 against r²SCAN+rVV10": {"on_each_member's_sign": {"agree": 7, "disagree": 0}, "on_each_pair's_order": {"agree": 18, "disagree": 0, "too_close_to_tell": 3}, "mean_difference": 0.787, "mean_absolute_difference_as_percent_of_the_mean_size": 23.9, "mean_absolute_difference_in_changes_between_members_as_percent_of_their_mean_size": 3.2}}}, {"quantity": "the barrier to uniform reversal by the layered hexagonal structure, in meV per formula unit", "methods_and_checks": ["DFT, from structures that the learned potential PET-MAD proposed. Each semilocal functional has its own relaxations, and any other method is a single point on those of r²SCAN+rVV10. A barrier is its top over the starting state, so it leaves out the larger climb from any lower structure on the way. Barriers have no measured values. The nearest checks against measurements follow, for r²SCAN+rVV10. The steepest slope of a uniform reversal's energy against its polarisation, in stress-free cells, against alloy films' coercive fields: 4.0 times as large on 9 values (mark 50%). This missed our marks. In clamped AlScN it's 6 times. Films switch by nuclei and moving walls. That slope's relative changes, against those of coercive fields: the changes are 39% off; 12 of 14 go the right way. This met our marks."], "members": [{"member": "in quasi-random arrangement 1", "r²SCAN+rVV10": 312.3, "r²SCAN": 321.8, "PBEsol": 279.3, "LDA": 283.1, "HSE06": 312.6}, {"member": "in quasi-random arrangement 2", "r²SCAN+rVV10": 310.2, "r²SCAN": 319.6, "PBEsol": 277.6, "LDA": 281.3, "HSE06": 310.4}, {"member": "in quasi-random arrangement 3", "r²SCAN+rVV10": 301.8, "r²SCAN": 311.1, "PBEsol": 270.1, "LDA": 273.6, "HSE06": 302.4}, {"member": "in quasi-random arrangement 4", "r²SCAN+rVV10": 296.7, "r²SCAN": 306.3, "PBEsol": 265.2, "LDA": 268.5, "HSE06": 297.5}, {"member": "filling adjacent basal planes in turn", "r²SCAN+rVV10": 323.3, "r²SCAN": 331.5, "PBEsol": 288.7, "LDA": 292.7, "HSE06": 319.8}, {"member": "confined to every second basal plane", "r²SCAN+rVV10": 334.2, "r²SCAN": 343.5, "PBEsol": 299.0, "LDA": 303.5, "HSE06": 333.2}, {"member": "filling whole columns along c", "r²SCAN+rVV10": 329.1, "r²SCAN": 338.5, "PBEsol": 294.6, "LDA": 299.1, "HSE06": 329.3}], "agreement": {"margin": 2.0, "all methods": {"on_each_member's_sign": {"agree": 7, "disagree": 0}, "on_each_pair's_order": {"agree": 20, "disagree": 0, "too_close_to_tell": 1}}, "r²SCAN against r²SCAN+rVV10": {"on_each_member's_sign": {"agree": 7, "disagree": 0}, "on_each_pair's_order": {"agree": 21, "disagree": 0}, "mean_difference": 9.24, "mean_absolute_difference_as_percent_of_the_mean_size": 2.9, "mean_absolute_difference_in_changes_between_members_as_percent_of_their_mean_size": 2.6}, "PBEsol against r²SCAN+rVV10": {"on_each_member's_sign": {"agree": 7, "disagree": 0}, "on_each_pair's_order": {"agree": 20, "disagree": 0, "too_close_to_tell": 1}, "mean_difference": -33.3, "mean_absolute_difference_as_percent_of_the_mean_size": 10.6, "mean_absolute_difference_in_changes_between_members_as_percent_of_their_mean_size": 10.4}, "LDA against r²SCAN+rVV10": {"on_each_member's_sign": {"agree": 7, "disagree": 0}, "on_each_pair's_order": {"agree": 20, "disagree": 0, "too_close_to_tell": 1}, "mean_difference": -29.4, "mean_absolute_difference_as_percent_of_the_mean_size": 9.3, "mean_absolute_difference_in_changes_between_members_as_percent_of_their_mean_size": 7.4}, "HSE06 against r²SCAN+rVV10": {"on_each_member's_sign": {"agree": 7, "disagree": 0}, "on_each_pair's_order": {"agree": 21, "disagree": 0}, "mean_difference": -0.343, "mean_absolute_difference_as_percent_of_the_mean_size": 0.3, "mean_absolute_difference_in_changes_between_members_as_percent_of_their_mean_size": 9.0}}}, {"quantity": "the barrier on the lowest free path found, in meV per formula unit", "methods_and_checks": ["DFT, from structures that the learned potential PET-MAD proposed. Each semilocal functional has its own relaxations, and any other method is a single point on those of r²SCAN+rVV10. A barrier is its top over the starting state, so it leaves out the larger climb from any lower structure on the way. On a free path the rows of atoms needn't reverse in step, so its barrier depends on the cell's size. The main method is r²SCAN+rVV10. The other methods have only the saddle that is highest in the main one. Barriers have no measured values. The nearest checks against measurements follow, for r²SCAN+rVV10. The steepest slope of a uniform reversal's energy against its polarisation, in stress-free cells, against alloy films' coercive fields: 4.0 times as large on 9 values (mark 50%). This missed our marks. In clamped AlScN it's 6 times. Films switch by nuclei and moving walls. That slope's relative changes, against those of coercive fields: the changes are 39% off; 12 of 14 go the right way. This met our marks."], "members": [{"member": "in quasi-random arrangement 1", "r²SCAN+rVV10": 93.6, "r²SCAN": 89.9, "PBEsol": 90.7, "LDA": 95.0, "HSE06": 90.3}, {"member": "in quasi-random arrangement 2", "r²SCAN+rVV10": 94.6, "r²SCAN": 90.6, "PBEsol": 91.6, "LDA": 95.8, "HSE06": 90.6}, {"member": "in quasi-random arrangement 3", "r²SCAN+rVV10": 91.3, "r²SCAN": 86.9, "PBEsol": 89.0, "LDA": 93.2, "HSE06": 86.9}, {"member": "in quasi-random arrangement 4", "r²SCAN+rVV10": 90.5, "r²SCAN": 85.6, "PBEsol": 88.5, "LDA": 92.4, "HSE06": 84.9}, {"member": "filling adjacent basal planes in turn", "r²SCAN+rVV10": 99.3, "r²SCAN": 95.1, "PBEsol": 95.2, "LDA": 99.7, "HSE06": 94.4}, {"member": "confined to every second basal plane", "r²SCAN+rVV10": 96.3, "r²SCAN": 91.8, "PBEsol": 93.4, "LDA": 97.7, "HSE06": 91.5}, {"member": "filling whole columns along c", "r²SCAN+rVV10": 99.0, "r²SCAN": 95.5, "PBEsol": 95.4, "LDA": 99.8, "HSE06": 95.9}], "agreement": {"margin": 2.0, "all methods": {"on_each_member's_sign": {"agree": 7, "disagree": 0}, "on_each_pair's_order": {"agree": 13, "disagree": 0, "too_close_to_tell": 8}}, "r²SCAN against r²SCAN+rVV10": {"on_each_member's_sign": {"agree": 7, "disagree": 0}, "on_each_pair's_order": {"agree": 16, "disagree": 0, "too_close_to_tell": 5}, "mean_difference": -4.17, "mean_absolute_difference_as_percent_of_the_mean_size": 4.4, "mean_absolute_difference_in_changes_between_members_as_percent_of_their_mean_size": 13.9}, "PBEsol against r²SCAN+rVV10": {"on_each_member's_sign": {"agree": 7, "disagree": 0}, "on_each_pair's_order": {"agree": 14, "disagree": 0, "too_close_to_tell": 7}, "mean_difference": -2.97, "mean_absolute_difference_as_percent_of_the_mean_size": 3.1, "mean_absolute_difference_in_changes_between_members_as_percent_of_their_mean_size": 20.2}, "LDA against r²SCAN+rVV10": {"on_each_member's_sign": {"agree": 7, "disagree": 0}, "on_each_pair's_order": {"agree": 15, "disagree": 0, "too_close_to_tell": 6}, "mean_difference": 1.29, "mean_absolute_difference_as_percent_of_the_mean_size": 1.4, "mean_absolute_difference_in_changes_between_members_as_percent_of_their_mean_size": 15.5}, "HSE06 against r²SCAN+rVV10": {"on_each_member's_sign": {"agree": 7, "disagree": 0}, "on_each_pair's_order": {"agree": 16, "disagree": 0, "too_close_to_tell": 5}, "mean_difference": -4.3, "mean_absolute_difference_as_percent_of_the_mean_size": 4.5, "mean_absolute_difference_in_changes_between_members_as_percent_of_their_mean_size": 25.8}}}, {"quantity": "the polarisation that reverses by the layered hexagonal structure, in μC/cm²", "methods_and_checks": ["DFT, from structures that the learned potential PET-MAD proposed. Each semilocal functional has its own relaxations, and any other method is a single point on those of r²SCAN+rVV10. The nearest checks against measurements follow, for r²SCAN+rVV10. The polarisation, against the remanent one of AlScN, AlBN, AlYN, AlGdN, GaScN and ZnMgO films: 7% off on 15 values (mark 10%); the changes are 37% off; 6 of 6 go the right way. This met our marks."], "members": [{"member": "in quasi-random arrangement 1", "r²SCAN+rVV10": 130.4, "r²SCAN": 130.1, "PBEsol": 129.9, "LDA": 132.1}, {"member": "in quasi-random arrangement 2", "r²SCAN+rVV10": 130.4, "r²SCAN": 130.1, "PBEsol": 129.8, "LDA": 132.1}, {"member": "in quasi-random arrangement 3", "r²SCAN+rVV10": 130.2, "r²SCAN": 129.9, "PBEsol": 129.6, "LDA": 131.8}, {"member": "in quasi-random arrangement 4", "r²SCAN+rVV10": 130.3, "r²SCAN": 129.9, "PBEsol": 129.7, "LDA": 131.9}, {"member": "filling adjacent basal planes in turn", "r²SCAN+rVV10": 132.7, "r²SCAN": 132.3, "PBEsol": 131.6, "LDA": 133.9}, {"member": "confined to every second basal plane", "r²SCAN+rVV10": 131.5, "r²SCAN": 131.2, "PBEsol": 130.9, "LDA": 133.1}, {"member": "filling whole columns along c", "r²SCAN+rVV10": 129.3, "r²SCAN": 129.0, "PBEsol": 128.9, "LDA": 131.2}], "agreement": {"margin": 0.3, "all methods": {"on_each_member's_sign": {"agree": 7, "disagree": 0}, "on_each_pair's_order": {"agree": 15, "disagree": 0, "too_close_to_tell": 6}}, "r²SCAN against r²SCAN+rVV10": {"on_each_member's_sign": {"agree": 7, "disagree": 0}, "on_each_pair's_order": {"agree": 15, "disagree": 0, "too_close_to_tell": 6}, "mean_difference": -0.329, "mean_absolute_difference_as_percent_of_the_mean_size": 0.3, "mean_absolute_difference_in_changes_between_members_as_percent_of_their_mean_size": 3.9}, "PBEsol against r²SCAN+rVV10": {"on_each_member's_sign": {"agree": 7, "disagree": 0}, "on_each_pair's_order": {"agree": 15, "disagree": 0, "too_close_to_tell": 6}, "mean_difference": -0.629, "mean_absolute_difference_as_percent_of_the_mean_size": 0.5, "mean_absolute_difference_in_changes_between_members_as_percent_of_their_mean_size": 17.8}, "LDA against r²SCAN+rVV10": {"on_each_member's_sign": {"agree": 7, "disagree": 0}, "on_each_pair's_order": {"agree": 15, "disagree": 0, "too_close_to_tell": 6}, "mean_difference": 1.61, "mean_absolute_difference_as_percent_of_the_mean_size": 1.2, "mean_absolute_difference_in_changes_between_members_as_percent_of_their_mean_size": 18.6}}}]}